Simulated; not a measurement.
{"what": "Modifying a surface, as before an etch: OH replaced by Br, on a rearranged form of hydroxylated α-Al₂O₃(1-102), with terminal OH and bridging OH", "coverage": "4 exchanges in the cell, which is 3.3 per nm², or 4/5 for each (1×1) cell of the unreconstructed face", "series": "The coverage changes, through 1, 2, 4 and 6 in the cell.", "method": "Plane-wave PAW DFT in our DFT code, with a smooth cutoff centred on 570 eV, a Γ-centred 2×2 mesh, a dipole correction, and Gaussian smearing of 0.02 eV, extrapolated to zero. Slabs and gases were relaxed in r²SCAN+rVV10. RPBE, rev-vdW-DF2 and HSE06 are single points on the r²SCAN+rVV10 structures and lattice, and of those only rev-vdW-DF2 has dispersion. The cell keeps the untreated lattice, so a modified layer can be strained. Energies have no zero-point, thermal or spin–orbit terms, and none is a barrier. Each slab's energy had a search for lower electronic states, spin-polarised ones included (a lighter one in HSE06). Each gas is the lowest of a few shapes, in each functional's own lowest spin, which needn't be the measured ground state.", "starting_surface": "Al₆₀H₂₀O₁₀₀, over 121.7 Å². The slab was cut from the bulk crystal, with 3 layers of five planes, of which the lowest is held. Water was split on it, at places that were sought with the learned potential PET-MAD and ranked in r²SCAN+rVV10. Its back has the same ending, which is held too. All that, and any count in its name, describes the surface as it was first made. A further search with nothing added, on learned potentials and then in DFT, found a rearranged form, which is the start here. Its energy against the first, in eV a cell, is -0.35 in r²SCAN+rVV10, +0.01 in RPBE and -0.27 in rev-vdW-DF2. Back bonds broken: none. New ones: none. It has 4 fewer OH and 2 more H₂O. A real surface needn't have this form.", "search": "Basin hopping with short anneals, on the learned potentials PET-MAD-XS and PET-MAD-S (1.6), which have no spin, tried 5,005 structures, with the added atoms on the surface, in its bonds and beneath it. The lowest from a search that began on the surface as it was first made was a start and a candidate too. The lowest structures with other added elements were also tried here, first on a learned potential. The surface's own atoms could move, but none was added or lost beyond the exchange, which fixes only the net composition. A structure didn't count if a molecule had come off (but for a hydride that hydrogen bonds hold), if two like added atoms had bonded, if one lay among the held atoms, or if it stood over 6 Å above the starting top. DFT calculated 18 of them and relaxed 16, with PET-MAD-S choosing the optimiser's steps. The lowest in this cell needn't be the real surface's form, nor one that it can reach.", "known_errors": "This surface's values haven't been checked against measurements. On elemental metals, r²SCAN+rVV10 overbound 14 measured adatoms by a mean 12% of their bonds (0.41 eV), and RPBE erred by 5%. Against nine measured enthalpies of reactions among main-group gases, the bare electronic energies were off by a mean 2% (0.16 eV) in r²SCAN+rVV10, 8% in RPBE, 5% in rev-vdW-DF2 and 2% in HSE06. Against four of tungsten's fluorides, which also lack spin–orbit coupling, r²SCAN+rVV10 overbound by a mean 7% (0.9 eV). Removal energies haven't been checked against measurements, and aren't etch rates. They can jump by several eV between coverages, with how well the hole heals. Of about 1,600 whose remaining atoms another calculation also reached, a fifth were over 10% lower with the rest in its lowest known form. RPBE's removal energies can be far below the others'. In one test each on Si, TiN and HfO₂, relaxing the slabs in RPBE at its own volume raised them by 1, 5 and 19% (up to 0.65 eV), which closed under a fifth of that difference. A second search, twice as hard and from another seed, ended over 0.05 eV a cell above or below the first in 3 of 78 plain overlayers, and in 33 of 76 rebuilt layers. Those 33 differed by a median 3% of the mean reaction energy (0.04 eV), and four by over 10%. On the same structures and one k-point, VASP differed from our DFT code by a mean 0.7% in both 173 reaction energies (0.01 eV) and 100 removal energies (0.03 eV).", "lowest_structure_in_r²SCAN+rVV10": "The added atoms lie on the surface, and break none of its back bonds. The starting surface had 2 H₂O more.", "reaction_energies_eV (negative is downhill)": [{"reaction": "OH(surface) + HBr(g) → Br(surface) + H₂O(g)", "mean_from_the_starting_surface": {"r²SCAN+rVV10": -0.21, "RPBE": -0.2, "rev-vdW-DF2": -0.17, "HSE06": -0.2}, "methods_on_its_sign": "they agree", "mean_from_2_to_4_in_the_cell": {"r²SCAN+rVV10": -0.1, "RPBE": -0.08, "rev-vdW-DF2": -0.08, "HSE06": -0.07}}, {"reaction": "OH(surface) + 1/2 Br₂(g) → Br(surface) + 1/2 O₂(g) + 1/2 H₂(g)", "mean_from_the_starting_surface": {"r²SCAN+rVV10": 1.75, "RPBE": 1.69, "rev-vdW-DF2": 1.81, "HSE06": 1.88}, "methods_on_its_sign": "they agree"}], "taking_off_an_atom": {"about": "The energy to take one atom of the surface into the gas, alone or with ligands from within 5 Å. PET-MAD-S ranked up to 12 unlike atoms that have enough within that reach, mostly with only their own and the nearest others, and DFT relaxed what the easiest of those left behind. That had no further search, so each value is an upper bound on its reaction's energy in this cell. A lone atom was taken from a modified site. Bonds and moves are net changes, since a like atom can drop into the hole. Only these products were tried.", "from_this_surface": [{"leaves_as": "AlBr₃(g)", "its_unpaired_electrons_in_r²SCAN+rVV10": 0, "energy_eV": {"r²SCAN+rVV10": 6.46, "RPBE": 4.18, "rev-vdW-DF2": 5.97, "HSE06": 5.31}, "methods_on_the_sign": "they agree", "bonds_cut": {"Al–O": 5, "Al–Br": 3}, "net_bonds_gained_by_the_rest": {"Al–O": -2}, "its_ligands": "It had none of its 3 ligands, and took 3 from other atoms.", "atoms_tried": 5, "largest_move_of_the_rest_Å": 1.52}]}, "the_modified_layer": {"about": "All in r²SCAN+rVV10, as means over each group. For the surface's own atoms, two numbers are the values before and after the modification. Bonds are judged by distance. A back bond joins two of the starting surface's atoms, other than H and terminal groups, and counts as broken once it's 25% longer or another atom has gone into it. ICOHP (more negative for a stronger covalent bond, and not a bond energy) and the bond order ICOBI come from our DFT code's own, still provisional projection, and compare only between bonds of the same elements. Bader's charges are left out where their basins are in doubt. Löwdin's depend on the projection, and show only trends.", "added_atoms": [{"atoms": "4 Br, bonded to 1 Al", "height_over_those_Å": 2.21, "Bader_charge_e": -0.77, "Löwdin_charge_e": -0.28, "Br–Al": {"length_Å": 2.391, "ICOHP_eV": -5.71, "ICOBI": 0.7}}], "lowest_and_highest_added_atom_over_the_starting_top_Å": [-0.13, -0.12], "mean_distance_to_the_nearest_like_added_atom_Å": {"Br": 4.76}, "the_surface's_atoms": [{"atoms": "4 Al, bonded to 1 Br of the added atoms", "rise_Å": 0.17, "Bader_charge_e": [2.59, 2.57], "change_of_Löwdin_charge_e": -0.17, "back_bonds_an_atom": {"before": 5.0, "kept": 5.0}, "kept_back_bonds": {"to": "O", "length_Å": [1.903, 1.947], "ICOHP_eV": [-4.74, -4.21], "ICOBI": [0.422, 0.375]}}], "broken_back_bonds_in_the_cell": 0}, "levels_eV": {"about": "The edges are the highest filled and lowest empty levels on the mesh, from the vacuum over the top face. The whole slab's are often states of its untreated back, so the upper half's take only levels with a third or more of their weight above about the starting slab's middle, and can jump by 1 eV or more as a level crosses that share. They are a thin slab's, which may be surface states, and aren't the bulk's ionisation energy or electron affinity.", "edges": {"r²SCAN+rVV10": {"before": {"whole_slab": [-6.41, -1.4], "upper_half": [-6.41, -1.4]}, "after": {"whole_slab": [-7.69, -3.03], "upper_half": [-7.69, -2.54]}}, "HSE06": {"before": {"whole_slab": [-7.22, -1.23], "upper_half": [-7.22, -1.23]}, "after": {"whole_slab": [-8.22, -2.9], "upper_half": [-8.22, -2.3]}}}, "rise_of_the_vacuum_level_over_the_held_atoms'_potential": {"r²SCAN+rVV10": 1.72, "RPBE": 1.67, "rev-vdW-DF2": 1.61, "HSE06": 1.76}}, "other_structures": {"others_that_r²SCAN+rVV10_relaxed_to_within_0.01_to_0.2_eV_a_cell": 3}, "structure": {"about": "Relaxed in r²SCAN+rVV10, in Cartesian Å, and without its 125 deepest atoms.", "cell": [[10.798, 0.0, 0.0], [0.674, 11.272, 0.0], [0.0, 0.0, 33.0]], "added": ["Br 5.75 2.60 15.17", "Br 3.97 9.35 15.17", "Br 1.56 4.87 15.16", "Br 8.18 7.12 15.16"], "others": ["H 9.85 0.01 15.32", "O 9.88 0.46 14.47", "H 4.41 3.75 13.95", "H 11.02 6.01 13.95", "H 2.65 10.51 13.94", "H 6.84 8.26 13.94", "H 8.75 1.39 13.89", "O 8.36 2.04 13.20", "O 2.36 11.10 13.19", "O 4.14 4.32 13.18", "O 10.75 6.58 13.18", "O 6.56 8.83 13.17", "O 11.24 9.22 13.11", "O 6.40 0.18 13.10", "O 2.20 2.44 13.09", "O 4.63 6.95 13.09", "O 8.82 4.69 13.09", "Al 11.28 11.07 12.99", "Al 6.49 2.02 12.98", "Al 2.27 4.28 12.95", "Al 4.69 8.79 12.95", "Al 8.88 6.54 12.95", "Al 1.38 7.79 12.69", "Al 3.14 1.01 12.69", "Al 5.57 5.52 12.69", "Al 9.75 3.26 12.69", "Al 8.00 10.03 12.66", "O 4.60 10.59 12.20", "O 6.37 3.82 12.20", "O 2.18 6.09 12.19", "O 8.79 8.34 12.19", "O 4.71 1.81 12.16", "O 10.55 1.58 12.16", "O 2.94 8.58 12.16", "O 0.51 4.07 12.15", "O 7.13 6.32 12.15", "O 9.55 10.82 12.11", "Al 5.46 0.14 11.44", "Al 3.71 6.90 11.44", "Al 7.89 4.64 11.43", "Al 10.33 9.17 11.43", "Al 1.28 2.39 11.43", "Al 4.57 3.49 11.37", "Al 0.38 5.75 11.37", "Al 2.80 10.26 11.37", "Al 6.99 8.00 11.36", "Al 8.75 1.24 11.36"]}, "run_times": ["r²SCAN+rVV10 relaxation of the starting surface in our DFT code, with other functionals' single points, 2 runs (180 atoms): 586 to 1,087 s each on 16 vCPUs (AMD EPYC, AMD EPYC 9755).", "r²SCAN+rVV10 relaxations of a gas in our DFT code, with other functionals' single points, 6 runs (2 to 4 atoms): 29 to 800 s each on 8 vCPUs (AMD EPYC).", "relaxations with the treatment undone, on the learned potential PET-MAD-S (1.6): 843 s on 16 vCPUs (AMD EPYC 9755).", "HSE06 single points in our DFT code, from r²SCAN+rVV10's states, 2 runs (176 to 180 atoms): 42 to 72 s each on one H100.", "basin hopping on the learned potentials PET-MAD-XS and PET-MAD-S (1.6), 3 runs (176 atoms): 2,745 to 3,638 s each on 16 vCPUs (AMD EPYC, Intel Xeon).", "r²SCAN+rVV10 relaxations of a coverage's candidates in our DFT code, with other functionals' single points (176 atoms): 4,796 s on 16 vCPUs (AMD EPYC 9755).", "relaxations with a learned potential, and not DFT (176 atoms): 1 s on one shared H100.", "r²SCAN+rVV10 relaxations of the surfaces that products leave behind, in our DFT code, with other functionals' single points (172 atoms): 1,533 s on 16 vCPUs (AMD EPYC 9755)."]}